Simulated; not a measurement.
{"formula": "BaRhO3", "space_group": "R-3m", "property": "magnetic ground state among collinear orders", "method": {"name": "r²SCAN", "program": "dft", "known_error": "On oxides and halides that come out as metals without a U in our tests, it told rightly whether a magnet has a net moment or is an antiferromagnet in 25 of 44, and gave moments to 32 of 38 that have no magnetic order. Its competing phases and elements may have used any of our builds. Put on one zero, their energies agreed within 0.13 meV per atom in nine of ten, but about one magnetic run in fifty ended in another state."}, "notes": ["The moments are spins alone, and a site's is that within a sphere whose radius is about 0.4 of its atom's shortest bond. That holds only a third to three quarters of a 4d or 5d ion's spin.", "A label such as Rh1 counts that element's sites, in the structure's order.", "Without a U, r²SCAN can turn an insulating oxide or halide with moments into a metal.", "r²SCAN can give a metal moments that are too large, or that the real one lacks, and can choose the wrong order."], "caution": "Some of these results are doubtful; see the notes after them.", "structure": {"cell": {"a": 5.745, "c": 22.009}, "sites": [["Ba", "3a", 0, 0, 0], ["Ba", "6c", 0, 0, 0.2217], ["Rh", "3b", 0, 0, 0.5], ["Rh", "6c", 0, 0, 0.3828], ["O", "9e", 0.5, 0, 0], ["O", "18h", 0.1537, 0.8463, 0.5593]], "relaxed_in": "r²SCAN", "starting_structure": "a calculated one from the Alexandria database"}, "values": {"magnetic_order": "ferromagnetic", "kind_of_order_is_decided_in_this_method": true, "net_moment_μB_per_formula_unit": 1.0, "magnetisation_T": 0.17, "site_moments_μB": {"Rh1": 0.46, "Rh2": 0.6, "O1": 0.18, "O2": 0.07}, "spin_polarisation_at_fermi_level_percent": -100, "whole_band_gap_of_the_insulating_spin_eV": 1.29, "list_of_orders": [{"order": "parallel spins", "energy_meV_per_magnetic_atom": 0}, {"order": "spins opposed in 1/3 of the Rh2–Rh2 pairs at 3.97 Å and none at 5.16 Å", "energy_meV_per_magnetic_atom": 18.0}, {"order": "spins opposed in none of the Rh2–Rh2 pairs at 3.97 Å and all at 5.16 Å (0.6 μB on only 2/3 of the Rh)", "energy_meV_per_magnetic_atom": 29}, {"order": "spins opposed in 2/3 of the Rh2–Rh2 pairs at 3.97 Å and none at 5.16 Å (0.3 to 0.6 μB on Rh)", "energy_meV_per_magnetic_atom": 35}, {"order": "spins opposed in all of the Rh2–Rh2 pairs at 3.97 Å and none at 5.16 Å (0.4 μB on Rh)", "energy_meV_per_magnetic_atom": 57}]}, "ground_state": {"method": "r²SCAN", "program": "dft", "energy_above_hull_meV_per_atom": 7}, "notes_on_the_results": {"notes": ["By their coarse meshes of k-points, the list's energies can be several meV off.", "The polarisation is averaged over about 0.1 eV, and is negative since it favours the minority spin.", "The crystal lies 7 meV per atom above another structure of this formula, one from our own calculations in space group Pnma.", "The pairs that O bridges at over 140° are Rh–O–Rh at 3.97 Å (180°).", "This is the lowest state found from 12 collinear starts. The list's distances and energies, per Rh, are from rougher runs with fewer k-points, on the structure relaxed from parallel spins. With the two compared states relaxed and with the full k-points, the best other state lies 16.0 meV per Rh higher. The list leaves out further states, from +39 up.", "The Rh ions lie on a symmetry axis and, by a rough count from the net moment, may have their d level partly filled, and no run started from a Jahn–Teller distortion that alternates from ion to ion. So r²SCAN could have missed a gap that needs such a distortion, or an order of the orbitals or charges.", "It is a half-metal, with its gap in the majority spin.", "The ground state leaves out spin–orbit coupling, which is strong on Rh, and can change or remove the moments, and with them the order and any gap."]}}